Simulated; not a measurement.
{"formula": "Ta2CrSi6", "space_group": "C222", "property": "Bader charges", "method": {"name": "r²SCAN, with Bader's analysis of the density", "program": "our DFT code", "known_error": "In our tests on over 100 crystals, our DFT code's and VASP's mean charges of an element differed by 0.01 e in the median, and by about 0.3 e at most, in perchlorates, where our DFT code's match a calculation with all the electrons."}, "notes": ["A Bader charge is not an oxidation state: in a salt it's usually smaller, and in an alloy it also counts how the atoms share the space.", "Our own script averages the atoms' charges, and gives any maximum of the density on a bond between two like atoms of a non-metal or metalloid to those atoms.", "Electrons between the atoms, as in an electride, count as an atom's unless the density has a maximum there.", "The values leave out spin–orbit coupling.", "The remaining notes are on the crystal's structure and ground state.", "r²SCAN puts the magnetic metals Cr, Fe and Co too low in energy beside many of their compounds, so one that has been made can seem unstable, most of all where that element is among its competing phases.", "r²SCAN can give a metal moments that are too large, or that the real one lacks, and can choose the wrong order."], "values": {"mean_charges_e": {"Ta": 0.9, "Cr": 0.61, "Si": -0.4}, "mean_basin_volumes_Å3": {"Ta": 13.6, "Cr": 10.7, "Si": 14.2}}, "structure": {"cell": {"a": 4.634, "b": 8.21, "c": 6.481}, "sites": [["Ta", "4k", 0.25, 0.25, 0.6671], ["Cr", "2a", 0, 0, 0], ["Si", "4g", 0, 0.3441, 0], ["Si", "8l", 0.2455, 0.4222, 0.3274]], "relaxed_in": "r²SCAN", "starting_structure": "a calculated one from the Alexandria database"}, "ground_state": {"method": "r²SCAN", "program": "our DFT code", "energy_above_hull_meV_per_atom": 66, "magnetic_order": "antiferromagnetic"}, "run_times": {"this_property": ["Our DFT code, r²SCAN single point with Bader charges (18 atoms, 384 k-points, spin-polarised): 90 s on 16 vCPUs (AMD EPYC)."]}}